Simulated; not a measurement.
{"formula": "Y2Pd9Ag", "space_group": "P4/mmm", "property": "plasma frequency and Fermi velocity", "method": {"name": "r²SCAN", "program": "The DFT code and BoltzTraP2 26.3.1", "known_error": "In our tests on 28 metals, its plasma frequencies missed the measured ones by 13% in the median and were mostly too high, most of all in the magnets Fe and FeSn, at 1.7 and 2.6 times the measured."}, "notes": ["BoltzTraP2 interpolated the bands from 12342 irreducible k-points. The sums over the Fermi surface are at 300 K, without spin–orbit coupling. The plasma frequency is Drude's, unscreened. All electrons are taken to have one mean free path λ, which isn't calculated. Correlations that make electrons heavier are left out."], "structure": {"cell": {"a": 4.059, "c": 12.118}, "sites": [["Y", "2g", 0, 0, 0.3281], ["Pd", "1c", 0.5, 0.5, 0], ["Pd", "2e", 0, 0.5, 0.5], ["Pd", "2h", 0.5, 0.5, 0.331], ["Pd", "4i", 0, 0.5, 0.1604], ["Ag", "1a", 0, 0, 0]], "relaxed_in": "r²SCAN", "starting_structure": "a calculated one from the Alexandria database"}, "values": {"plasma_frequency_eV": 3.65, "rms_fermi_velocity_1e5_m_per_s": 3.22, "resistivity_times_mean_free_path_1e-16_ohm_m2": 15.0, "lowest_plasma_frequency_eV": 3.11, "highest_plasma_frequency_eV": 3.9, "resistivity_times_mean_free_path_along_best_axis_1e-16_ohm_m2": 14.1, "resistivity_times_mean_free_path_along_worst_axis_1e-16_ohm_m2": 17.1}, "ground_state": {"method": "r²SCAN", "program": "dft", "energy_above_hull_meV_per_atom": 20, "magnetic_order": "none"}, "notes_on_the_results": {"notes": ["The plasma frequency is 3.90 eV in the ab plane and 3.11 along c, with a root mean square of 3.65. On their own k-mesh, these sums have 0.82 states per eV and atom at the Fermi level.", "The resistivity times λ is 14.1 × 10⁻¹⁶ Ω m² in the ab plane and 17.1 along c, with a harmonic mean of 15.0."]}, "run_times": {"this_property": ["r²SCAN single point with band energies (12 atoms, 256 k-points, bands at 50 k-points): 14 s on 4 vCPUs (AMD EPYC).", "r²SCAN single point with band energies, 35 runs (12 atoms, 256 k-points): from 12 s (bands at 561 k-points) to 49 s (bands at 736 k-points) on 16 vCPUs, summing to 17 min.", "BoltzTraP2, band interpolation and Boltzmann transport, 5 runs (12 atoms, 9 bands): from 6 s (50 irreducible k-points) to 21 s (1,683 irreducible k-points) on 4 vCPUs (Intel Xeon), summing to 50 s.", "BoltzTraP2, band interpolation and Boltzmann transport, 2 runs (12 atoms, 9 bands): 86 s (4,416 irreducible k-points) and 14 min (12,342 irreducible k-points) on 32 vCPUs (Intel Xeon).", "Together these used 13 vCPU-hours."]}}